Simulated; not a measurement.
{"formula": "SrSnO3", "space_group": "I4/mcm", "property": "self-trapping of a carrier as a small polaron", "of": {"carrier": "electron"}, "method": {"name": "r²SCAN supercell at one k-point, searched from several distortions in PBEsol, with the carrier's self-interaction avoided by taking its energy from an orbital of the distorted, neutral cell and its forces from a run with a twentieth of it", "program": "VASP 6.6.1, with our DFT code for the permittivities", "known_error": "In 34 cases in oxides and halides, of which only three were free holes, it agreed with measurement on whether a carrier traps itself."}, "notes": ["A starting distortion around a single atom was calculated for Sn, and for no other element.", "The values leave out spin–orbit coupling.", "The remaining notes are on the crystal's structure and ground state.", "A real form can lie above another if it is made at high pressure or temperature. DFT can also misrank two forms, as r²SCAN puts rutile above anatase, and hcp Co above bcc.", "The gap in r²SCAN is typically 20 to 30% too narrow, by our tests."], "structure": {"cell": {"a": 5.675, "c": 8.225}, "sites": [["Sr", "4b", 0, 0.5, 0.25], ["Sn", "4c", 0, 0, 0], ["O", "4a", 0, 0, 0.25], ["O", "8h", 0.1979, 0.6979, 0]], "relaxed_in": "r²SCAN", "starting_structure": "a calculated one from the Materials Project"}, "values": {"trapping_energy_eV": 0.0}, "ground_state": {"method": "r²SCAN", "program": "our DFT code", "energy_above_hull_meV_per_atom": 7, "magnetic_order": "none"}, "notes_on_the_results": {"notes": ["The supercell has 60 atoms, and its images lie 9.9 Å apart. In that cell, at one mean-value k-point, away from Γ, VASP relaxed two starting distortions with PBEsol, in which none bound the electron, and then the likeliest of them with r²SCAN. In r²SCAN, at that k-point, the undistorted cell's lowest empty orbital is 57% on Sn and 41% on O, counting only what lies within spheres about the atoms, which would miss much of it if it is s-like.", "No self-trapped electron was found. From the likeliest starting structure it spread too far to count as localised in both functionals, even when the forces that it exerts on the atoms were artificially increased. So the trapping energy is given as 0. A large polaron, wider than the cell, isn't ruled out.", "The remaining notes are on the crystal's structure and ground state.", "The crystal lies 7 meV per atom above another structure of this formula, a measured one (COD 9014162) in space group Pnma."]}, "run_times": {"this_property": ["Our DFT code, r²SCAN DFPT Γ-point phonons, permittivity and Born charges with their ground state (10 atoms, 5×5×5 k-mesh, further k-points of its own for the field's response): 19 s on 16 vCPUs (AMD EPYC).", "pydefect, finite-size charge corrections: 3 s on 4 vCPUs (AMD EPYC)."]}}